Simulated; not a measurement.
{"formula": "Mn3Co", "space_group": "I4/mmm", "property": "orbital make-up of the electronic states", "method": {"name": "r²SCAN, with Löwdin's projections of the states", "program": "our DFT code", "known_error": "In our tests on 61 crystals, our DFT code and VASP agreed within 0.05 eV on a centre and 1 point on a share nine times in ten, but another choice of orbitals often changes a share by 10 to 60% of itself, and typically moves a centre by 0.1 eV, or by 0.3 for an early metal's d and 0.7 for a metal's p."}, "notes": ["Our DFT code projects the states on free atoms' orbitals, made orthogonal by Löwdin's method, and our own script averages over energy, so counts and shares are approximate.", "A shell's centre is the mean energy of the middle 80% of its filled states, over all its element's atoms, and its marks are the means around their 10% and 90% points. Its count includes its share of the bonds, so a formally empty shell has one too.", "Energies are from the Fermi level, and states are counted down to −12 eV. A shell may have gaps between its marks, so its centre is a mean and needn't be a level. Weight in a distant band can pull a mark far out, and the centre too.", "Densities of states are of both spins, and are converged to about 5%, except beside narrow peaks and in dips. Those at the Fermi level are averaged over about 0.1 eV, so beside a steep edge they take in its tail.", "The rest of the states lies in shells that aren't named, such as most elements' outer s, or in no orbital, as between the atoms. Most metals' empty p shells aren't projected on, so their neighbours' counts and shares take in part of that weight.", "The remaining notes are on the crystal's structure and ground state.", "r²SCAN puts the magnetic metals Cr, Fe and Co too low in energy beside many of their compounds, so one that has been made can seem unstable, most of all where that element is among its competing phases.", "r²SCAN can give a metal moments that are too large, or that the real one lacks, and can choose the wrong order.", "r²SCAN's large moments on Mn made several metals' volumes over 5% too large in our tests."], "caution": "The crystal's structure or ground state is in some doubt; see the notes after the results.", "structure": {"cell": {"a": 4.038, "c": 12.724}, "sites": [["Mn", "4c", 0, 0.5, 0], ["Mn", "4d", 0, 0.5, 0.25], ["Mn", "4e", 0, 0, 0.1302], ["Co", "4e", 0, 0, 0.3769]], "relaxed_in": "r²SCAN", "starting_structure": "a calculated one from the Alexandria database"}, "values": {"filled_shells": {"Mn 3d": {"electrons_per_atom": 5.6, "centre_eV": -3.27, "lower_mark_eV": -4.7, "upper_mark_eV": -1.3}, "Co 3d": {"electrons_per_atom": 7.9, "centre_eV": -2.21, "lower_mark_eV": -4.2, "upper_mark_eV": -1.1}}, "states_at_the_fermi_level_per_eV_per_atom": 0.45, "mean_states_per_eV_per_atom_in_ranges_from_the_fermi_level": {"−1.5 to 0 eV": 0.85, "−0.3 to 0 eV": 0.41, "0 to 0.3 eV": 0.66, "0 to 1.5 eV": 1.01}, "shares_at_the_fermi_level_percent": {"Mn 3d": 58, "Co 3d": 11, "the rest": 31}, "states_at_the_fermi_level_per_eV_per_atom_of_its_element": {"Mn 3d": 0.35, "Co 3d": 0.19}}, "ground_state": {"method": "r²SCAN", "program": "our DFT code", "energy_above_hull_meV_per_atom": 71, "magnetic_order": "ferrimagnetic"}, "notes_on_the_results": {"notes": ["Within 1.5 eV of the Fermi level the density of states, per eV and atom and averaged over about 0.1 eV, is highest (2.52) at the lower end of that range. Within 1.5 eV of the Fermi level it is lowest (0.35) at −0.85 eV.", "The remaining notes are on the crystal's structure and ground state.", "The crystal's relaxation moved far from the starting structure.", "Another structure of this formula, one from the Materials Project in space group Cmcm, lies 7 meV per atom below the crystal."]}, "run_times": {"this_property": ["Our DFT code, r²SCAN single point with density of states (8 atoms, 9×9×9 k-mesh, 17×17×17 k-mesh for the density of states, spin-polarised): 44 s on 16 vCPUs (AMD EPYC)."]}}